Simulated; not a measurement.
{"formula": "CaY2SnO6", "space_group": "R3", "property": "orbital make-up of the electronic states", "method": {"name": "r²SCAN, with Löwdin's projections of the states", "program": "our DFT code", "known_error": "In our tests on 61 crystals, our DFT code and VASP agreed within 0.05 eV on a centre and 1 point on a share nine times in ten, but another choice of orbitals often changes a share by 10 to 60% of itself, and typically moves a centre by 0.1 eV, or by 0.3 for an early metal's d and 0.7 for a metal's p."}, "notes": ["Our DFT code projects the states on free atoms' orbitals, made orthogonal by Löwdin's method, and our own script averages over energy, so counts and shares are approximate.", "A shell's centre is the mean energy of the middle 80% of its filled states, over all its element's atoms, and its marks are the means around their 10% and 90% points. Its count includes its share of the bonds, so a formally empty shell has one too.", "What a shell has below the lowest energy that is counted, as in the 2s bands of N, O and F, is left out, so its count can be short.", "Energies are from the valence-band top, and states are counted down to −12 eV, or −17 for Sn 5s. A shell may have gaps between its marks, so its centre is a mean and needn't be a level. Weight in a distant band can pull a mark far out, and the centre too.", "The shares of the highest filled and the lowest empty state are means over any states that are degenerate with them. Those within 0.3 eV can differ, since a flatter band nearby can outweigh that state.", "The empty d shell of Ca is projected on for the shares, and not for the counts.", "The d shells of Ca and Y are wide enough to take in part of the neighbours' states, so their weight in the filled states can be too high.", "These states are calculated without spin–orbit coupling, which would split Sn 5p.", "The remaining notes are on the crystal's structure and ground state.", "The gap in r²SCAN is typically 20 to 30% too narrow, by our tests."], "caution": "Some of these results are doubtful; see the notes after them.", "values": {"filled_shells": {"Y 4d": {"electrons_per_atom": 1.2, "centre_eV": -1.94, "lower_mark_eV": -3.6, "upper_mark_eV": -0.7}, "Sn 5s": {"electrons_per_atom": 0.7, "centre_eV": -6.56, "lower_mark_eV": -16.6, "upper_mark_eV": -5.2}, "Sn 5p": {"electrons_per_atom": 0.9, "centre_eV": -3.05, "lower_mark_eV": -3.3, "upper_mark_eV": -2.1}, "O 2p": {"electrons_per_atom": 5.1, "centre_eV": -1.33, "lower_mark_eV": -3.3, "upper_mark_eV": -0.2}}, "shares_within_0.3_eV_of_the_valence_band_top_percent": {"O 2p": 95, "Y 4d": 2, "Ca 3d": 1, "the rest": 3}, "shares_within_0.3_eV_of_the_conduction_band_bottom_percent": {"Sn 5s": 20, "O 2p": 15, "Y 4d": 7, "Sn 5p": 2, "the rest": 56}, "shares_of_the_highest_filled_state_percent": {"O 2p": 95, "Y 4d": 2, "Ca 3d": 1, "the rest": 2}, "shares_of_the_lowest_empty_state_percent": {"Sn 5s": 18, "O 2p": 12, "Y 4d": 6, "Sn 5p": 1, "the rest": 62}}, "structure": {"cell": {"a": 5.678, "c": 14.918}, "sites": [["Ca", "3a", 0, 0, 0], ["Y", "3a", 0, 0, 0.2184], ["Y", "3a", 0, 0, 0.7219], ["Sn", "3a", 0, 0, 0.5111], ["O", "9b", 0.0051, 0.3704, 0.7792], ["O", "9b", 0.0553, 0.6689, 0.2723]], "relaxed_in": "r²SCAN", "starting_structure": "a calculated one from the Alexandria database"}, "ground_state": {"method": "r²SCAN", "program": "our DFT code", "energy_above_hull_meV_per_atom": 58, "magnetic_order": "none"}, "notes_on_the_results": {"notes": ["The rest of the states lies in shells that aren't named, such as most elements' outer s, or in no orbital, as between the atoms. At the conduction-band bottom it is so large that the named shells are a poor description. Most metals' empty p shells aren't projected on, so their neighbours' counts and shares take in part of that weight."]}, "run_times": {"this_property": ["Our DFT code, r²SCAN single point with density of states, 2 runs (10 atoms, 6×6×6 k-mesh, 12×12×12 k-mesh for the density of states): 24 to 28 s each on 16 vCPUs (AMD EPYC).", "Of these, the runs added for the analysis of the shells (methods run: r²SCAN) used 6.4 vCPU-minutes.", "Of these, the runs added for the analysis of the band edges (methods run: r²SCAN) used 7.5 vCPU-minutes.", "A calculation may also rest on runs that weren't added for it."]}}